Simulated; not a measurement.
{"formula": "Na2Mg(CO3)2", "space_group": "R-3", "property": "the elastic constants, and the bulk, shear and Young's moduli", "method": {"name": "small strains, starting from the crystal as relaxed in MS2", "program": "VASP 6.6.1", "run_in": "MS2", "as_run": ["VASP strained the relaxed crystal, in MS2."], "by_quantity": ["bulk modulus: MS2, Hill's mean"], "in_general": "The cell is strained slightly along each independent direction, its atoms are relaxed, and the elastic constants are read from the stresses, in the ground state's own method and magnetic order. The moduli are Hill's means for a dense polycrystal at 0 K. They say how a perfect crystal gives at first, and nothing of when it yields or breaks. Our DFT code, VASP or ABINIT gives the forces and stresses, and our own scripts fit the constants to them. Outside our DFT code they also relax the atoms, and they correct VASP's stress for its cutoff."}, "notes": ["VASP strained the relaxed crystal, in MS2."], "caution": "Some of these results are doubtful; see the notes after them.", "values": {"bulk_modulus_in_GPa": 75, "shear_modulus_in_GPa": 40, "Young's_modulus_in_GPa": 102}, "structure": {"cell": {"a": 4.919, "c": 16.306}, "sites": [["Na", "6c", 0, 0, 0.1976], ["Mg", "3a", 0, 0, 0], ["C", "6c", 0, 0, 0.4095], ["O", "18f", 0.0429, 0.4492, 0.2558]], "relaxed_in": "MS2", "starting_structure": "a measured one from the Crystallography Open Database"}, "notes_on_the_results": {"notes": ["Elastic constants in GPa (atoms relaxed under strains of about 1%, x along a and y in the plane of a and b): C₁₁ = 186, C₁₂ = 48.5, C₁₃ = 31.4, C₃₃ = 106, C₄₄ = 23.4, C₁₄ = −13.6, C₁₅ = 5.7.", "A polycrystal, by Hill's mean: bulk modulus 74.6 GPa, shear modulus 40.1 GPa, Young's modulus 102 GPa, Poisson's ratio 0.27. The crystal is so anisotropic that the mean is only a rough guide, since Reuss's and Voigt's bounds put the shear modulus between 32.7 and 47.5 GPa."]}, "run_times": {"this_calculation": ["The learned potential PET-OMat, finite-difference Hessian to precondition DFT's relaxation, 5 runs (11 atoms): 7 to 17 s each on 4 vCPUs (AMD EPYC), summing to 74 s.", "VASP, MS2 relaxation in a fixed cell for the elastic constants, 5 runs (11 atoms, 196 k-points): from 3.0 min (3 steps) to 18 min (9 steps) on 16 vCPUs (AMD EPYC), summing to 45 min.", "Together these used 12 vCPU-hours."]}}